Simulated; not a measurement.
{"formula": "K2GeTe3", "space_group": "P-1", "property": "orbital make-up of the electronic states", "method": {"name": "r²SCAN+rVV10, with Löwdin's projections of the states", "program": "our DFT code", "known_error": "In our tests on 61 crystals, our DFT code and VASP agreed within 0.05 eV on a centre and 1 point on a share nine times in ten, but another choice of orbitals often changes a share by 10 to 60% of itself, and typically moves a centre by 0.1 eV, or by 0.3 for an early metal's d and 0.7 for a metal's p."}, "notes": ["Our DFT code projects the states on free atoms' orbitals, made orthogonal by Löwdin's method, and our own script averages over energy, so counts and shares are approximate.", "A shell's centre is the mean energy of the middle 80% of its filled states, over all its element's atoms, and its marks are the means around their 10% and 90% points. Its count includes its share of the bonds, so a formally empty shell has one too.", "Energies are from the valence-band top, and states are counted down to −17 eV. A shell may have gaps between its marks, so its centre is a mean and needn't be a level. Weight in a distant band can pull a mark far out, and the centre too.", "The shares of the highest filled and the lowest empty state are means over any states that are degenerate with them. Those within 0.3 eV can differ, since a flatter band nearby can outweigh that state.", "The rest of the states lies in shells that aren't named, such as most elements' outer s, or in no orbital, as between the atoms. Most metals' empty p shells aren't projected on, so their neighbours' counts and shares take in part of that weight.", "These states are calculated without spin–orbit coupling, which would split Te 5p.", "The remaining notes are on the crystal's structure and ground state.", "Without spin–orbit coupling, a narrow gap in r²SCAN+rVV10 of a compound of Sb, Te, Hg or Tl can be too wide as well as too narrow.", "With spin–orbit coupling a gap in r²SCAN+rVV10 is usually too narrow, so it needn't be nearer the real one than the gap without."], "caution": "The crystal's structure or ground state is in some doubt; see the notes after the results.", "structure": {"cell": {"a": 7.129, "b": 7.667, "c": 9.295, "alpha": 74.72, "beta": 75.84, "gamma": 67.72}, "sites": [["K", "2i", 0.1401, 0.2071, 0.0891], ["K", "2i", 0.363, 0.521, 0.3237], ["Ge", "2i", 0.3495, 0.0591, 0.6837], ["Te", "2i", 0.1522, 0.4067, 0.7063], ["Te", "2i", 0.272, 0.9615, 0.4518], ["Te", "2i", 0.3514, 0.7978, 0.9192]], "relaxed_in": "r²SCAN+rVV10", "starting_structure": "a calculated one from the Open Quantum Materials Database"}, "values": {"filled_shells": {"K 3p": {"electrons_per_atom": 6.0, "centre_eV": -13.53, "lower_mark_eV": -13.6, "upper_mark_eV": -13.5}, "Ge 4s": {"electrons_per_atom": 1.4, "centre_eV": -8.9, "lower_mark_eV": -12.2, "upper_mark_eV": -6.3}, "Ge 4p": {"electrons_per_atom": 2.5, "centre_eV": null, "lower_mark_eV": null, "upper_mark_eV": -1.9}, "Te 5s": {"electrons_per_atom": 1.8, "centre_eV": -10.0, "lower_mark_eV": -11.7, "upper_mark_eV": -6.1}, "Te 5p": {"electrons_per_atom": 4.6, "centre_eV": -1.34, "lower_mark_eV": -4.0, "upper_mark_eV": -0.2}}, "shares_within_0.3_eV_of_the_valence_band_top_percent": {"Te 5p": 96, "Ge 4p": 1, "the rest": 2}, "shares_within_0.3_eV_of_the_conduction_band_bottom_percent": {"Te 5p": 60, "Ge 4s": 23, "Ge 4p": 8, "Te 5s": 1, "the rest": 8}, "shares_of_the_highest_filled_state_percent": {"Te 5p": 95, "Ge 4p": 1, "Ge 4s": 1, "the rest": 2}, "shares_of_the_lowest_empty_state_percent": {"Te 5p": 59, "Ge 4s": 23, "Ge 4p": 8, "Te 5s": 1, "the rest": 9}}, "ground_state": {"method": "r²SCAN+rVV10", "program": "our DFT code", "energy_above_hull_meV_per_atom": 22, "magnetic_order": "none"}, "notes_on_the_results": {"notes": ["Part of Ge 4p lies far down, among the s bands, which pull its lower mark down to −10.3 eV, and can pull its centre too, which comes out at −4.19 eV, so neither is given as a value.", "The highest energy at which K 3p holds most of the states is −13.42 eV, and the next band begins 1.05 eV above that.", "The remaining notes are on the crystal's structure and ground state.", "The crystal lies 22 meV per atom above another structure of this formula, one built by analogy with a form of K₂SnTe₃, in space group Cmce."]}, "run_times": {"this_property": ["Our DFT code, r²SCAN+rVV10 single point with density of states (12 atoms, 48 k-points, 504-point k-mesh for the density of states): 93 s on 16 vCPUs (Intel Xeon)."]}}